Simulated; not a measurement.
{"formula": "Rb2TiI4Cl2", "space_group": "C2/m", "property": "spin–orbit splittings at the band edges", "method": {"name": "r²SCAN with spin–orbit coupling", "program": "dft", "known_error": "In our tests on 11 semiconductors with no atom heavier than tellurium, r²SCAN's split-off energies were typically 5% under the measured ones (in Carrier and Wei, arXiv:cond-mat/0403409), while its gaps are usually too narrow, and its spin splittings have had only one test against measurement (Sakano et al., arXiv:1205.3005)."}, "notes": ["The bands, and so the gap, were made self-consistent with spin–orbit coupling, with no atom moved.", "The crystal has an inversion, which with time reversal keeps every level twofold, so no band's spins are split.", "Coordinates of k are in the reciprocal axes of the conventional cell.", "The remaining notes are on the crystal's structure and ground state.", "The gap of a halide in r²SCAN+rVV10 is typically 25 to 35% too narrow, by our tests."], "structure": {"cell": {"a": 12.638, "b": 7.92, "c": 6.361, "beta": 98.15}, "sites": [["Rb", "4i", 0.3425, 0, 0.7012], ["Ti", "2a", 0, 0, 0], ["I", "8j", 0.1019, 0.2482, 0.7942], ["Cl", "4i", 0.1412, 0, 0.2736]], "relaxed_in": "r²SCAN+rVV10", "starting_structure": "a calculated one from the Alexandria database"}, "values": {"r²SCAN_gap_without_the_coupling_eV": 1.16, "r²SCAN_gap_with_the_coupling_eV": 1.08, "valence_top_at": "Γ", "conduction_bottom_at": "zone-boundary point k = (1, 0, −0.5)", "valence_spin_splitting_meV": 0, "valence_spin_splitting_coefficient_α_eV_Å": 0, "conduction_spin_splitting_meV": 0, "conduction_spin_splitting_coefficient_α_eV_Å": 0}, "ground_state": {"method": "r²SCAN+rVV10", "program": "dft", "energy_above_hull_meV_per_atom": 26, "magnetic_order": "none"}, "notes_on_the_results": {"notes": ["Without the coupling, neither edge is a threefold level that lies clear of the other bands, so no split-off energy is given."]}, "run_times": {"this_property": ["r²SCAN single point, 2 runs (9 atoms): 11 s (30 k-points) and 36 s (126 k-points) on 4 vCPUs (Intel Xeon).", "r²SCAN single point with band energies (9 atoms, 30 k-points, bands at 78 k-points): 11 s on 16 vCPUs (Intel Xeon).", "r²SCAN single point with band energies, 2 runs (9 atoms, 30 k-points): 28 s (bands at 40 k-points) and 37 s (bands at 60 k-points) on 4 vCPUs (Intel Xeon).", "r²SCAN+SOC single point with band energies (9 atoms, 30 k-points, with a search for the band edges over many further k-points): 24 s on 16 vCPUs (Intel Xeon).", "Together these used 17 vCPU-minutes."]}}